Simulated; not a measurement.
{"formula": "Ra2TeF2", "space_group": "I4/mmm", "property": "relaxed structure and formation energy", "method": {"name": "r²SCAN+rVV10", "program": "dft", "known_error": "On compounds with a large volume per atom in our tests, it missed measured formation enthalpies by 0.06 eV per atom and volumes by 1.7% on average."}, "notes": ["A learned potential took the relaxation's first steps, and DFT finished it. No distortion of lower symmetry was looked for, except any that an order of spins or orbitals brings, so the crystal may be unstable against one.", "The values with spin–orbit coupling rest on a further run, with no atom moved. All the others leave it out.", "The hull is built from a list of measured and predicted phases of these elements, in the same method. Most of those were relaxed by a learned potential and then loosely by DFT, which in a few left the potential's cell as it was.", "The formation energy is relative to bcc Ra, trigonal Te and F₂ molecules.", "Our list of phases has no other structure of this formula, so none was compared.", "Nearly all the compounds of Ra from which the hull is built are copies of like elements' compounds, so a missing competing phase is likelier than usual.", "Radium has no stable isotope, so this crystal is radioactive.", "The gap in r²SCAN+rVV10 is typically 20 to 30% too narrow, by our tests.", "With spin–orbit coupling a gap in r²SCAN+rVV10 is usually too narrow, so it needn't be nearer the real one than the gap without."], "values": {"formation_energy_eV_per_atom": -3.293, "energy_above_hull_meV_per_atom": 0, "cohesive_energy_eV_per_atom": 4.82, "band_gap_eV": 2.89, "gap_is_direct": true, "least_direct_gap_eV": 2.89, "density_g_per_cm3": 7.17, "volume_Å3_per_atom": 28.62, "magnetic_order": "none", "formation_energy_with_spin_orbit_eV_per_atom": -3.289, "band_gap_with_spin_orbit_eV": 2.6, "least_direct_gap_with_spin_orbit_eV": 2.6, "dimensions_of_bonding": 3, "is_polar": false, "nearest_neighbours_Å": {"Ra–F": 2.72, "Ra–Te": 3.76}, "neighbours": {"Ra": "4 F at 2.72 Å and 4 Te at 3.76 Å [RaF₄Te₄ square antiprism]", "Te": "8 Ra at 3.76 Å", "F": "4 Ra at 2.72 Å"}, "lowest_mixture_of_other_formulas": [{"formula": "RaF2", "space_group": "Fm-3m", "share_of_atoms": 0.6, "formation_energy_eV_per_atom": -4.109}, {"formula": "RaTe", "space_group": "Fm-3m", "share_of_atoms": 0.4, "formation_energy_eV_per_atom": -1.994, "structure_is_by_analogy": true}], "energy_above_that_mixture_meV_per_atom": -30}, "structure": {"cell": {"a": 4.48, "c": 14.264}, "sites": [["Ra", "4e", 0, 0, 0.3581], ["Te", "2a", 0, 0, 0], ["F", "4d", 0, 0.5, 0.25]], "relaxed_in": "r²SCAN+rVV10", "before_relaxation": {"source": "a guess, made by putting other elements into another crystal's structure, with its cell estimated from like compounds, by learned potentials and a fit to DFT's volumes", "space_group": "I4/mmm", "cell": {"a": 4.487, "c": 14.521}, "sites": [["Ra", "4e", 0, 0, 0.3586], ["Te", "2a", 0, 0, 0], ["F", "4d", 0, 0.5, 0.25]]}}, "notes_on_the_results": {"notes": ["Through its 4 Te and 4 F, Ra shares faces with 5 Ra, edges with 8 Ra, and corners with 8 Ra.", "The relaxed crystal is itself among the listed phases, one built by analogy with a form of Ba₂TeF₂.", "No moments survive from a start with parallel spins.", "The band gap is direct, at the zone-boundary point k = (0, 0, 1). The valence bands are as high at Γ, to within 0.01 eV. Here k is in the reciprocal axes of the conventional cell."]}, "run_times": {"relaxation_and_ground_state": ["The learned potential PET-MAD, first guess at the structure, which DFT may not use (5 atoms): 10 s on 4 vCPUs (AMD EPYC).", "r²SCAN+rVV10 single point, 3 runs (5 atoms): from 21 s (288 k-points) to 48 s (75 k-points, spin-polarised) on 4 vCPUs (Intel Xeon), summing to 91 s.", "r²SCAN+rVV10 relaxation (5 atoms, 75 k-points, 7 steps): 88 s on 4 vCPUs (Intel Xeon).", "r²SCAN+rVV10 single point with band energies, 4 runs (5 atoms, 75 k-points): from 16 s (bands at 4 k-points) to 27 s (bands at 54 k-points) on 4 vCPUs (Intel Xeon), summing to 84 s.", "r²SCAN+rVV10+SOC single point with band energies (5 atoms, 36 k-points, bands at 7 k-points): 78 s on 4 vCPUs (Intel Xeon).", "r²SCAN+rVV10+SOC single point with band energies (5 atoms, 36 k-points, with a search for the band edges over many further k-points): 35 s on 16 vCPUs (Intel Xeon).", "Together these used 33 vCPU-minutes."]}}